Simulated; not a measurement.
{"formula": "(NH4)2(N2H6)(SO4)2", "space_group": "P-1", "property": "Bader charges", "method": {"name": "r²SCAN+rVV10, with Bader's analysis of the density", "program": "our DFT code", "known_error": "In our tests on over 100 crystals, our DFT code's and VASP's mean charges of an element differed by 0.01 e in the median, and by about 0.3 e at most, in perchlorates, where our DFT code's match a calculation with all the electrons."}, "notes": ["Sites are numbered by element in the order of the structure's list, and are given only where an element's atoms differ by 0.05 e or more.", "A Bader charge is not an oxidation state: in a salt it's usually smaller, and in an alloy it also counts how the atoms share the space.", "Our own script averages the atoms' charges, and gives any maximum of the density on a bond between two like atoms of a non-metal or metalloid to those atoms.", "The remaining notes are on the crystal's structure and ground state.", "In a crystal of molecules, the gap in r²SCAN+rVV10 was typically 35 to 45% narrower than by G₀W₀ in our tests."], "structure": {"cell": {"a": 5.569, "b": 5.554, "c": 8.439, "alpha": 71.4, "beta": 73, "gamma": 65.05}, "sites": [["N", "2i", 0.0659, 0.3645, 0.4867], ["N", "2i", 0.1866, 0.7149, 0.9132], ["H", "2i", 0.0054, 0.7404, 0.8879], ["H", "2i", 0.0801, 0.7176, 0.5019], ["H", "2i", 0.1837, 0.3662, 0.3667], ["H", "2i", 0.1829, 0.2522, 0.5808], ["H", "2i", 0.1805, 0.6799, 0.0407], ["H", "2i", 0.2262, 0.8924, 0.8559], ["H", "2i", 0.3434, 0.5564, 0.8662], ["S", "2i", 0.4154, 0.8762, 0.2749], ["O", "2i", 0.2953, 0.1676, 0.1907], ["O", "2i", 0.2852, 0.2063, 0.7641], ["O", "2i", 0.3227, 0.8382, 0.4621], ["O", "2i", 0.3372, 0.7035, 0.2128]], "relaxed_in": "r²SCAN+rVV10", "starting_structure": "a calculated one from the Materials Project"}, "values": {"mean_charges_e": {"N": -1.01, "H": 0.52, "S": 4.05, "O": -1.42}, "charges_of_unlike_sites_e": {"N1": -0.81, "N2": -1.2, "H1": 0.52, "H2": 0.55, "H3": 0.53, "H4": 0.54, "H5": 0.5, "H6": 0.51, "H7": 0.51}, "mean_basin_volumes_Å3": {"N": 13.2, "H": 2.2, "S": 3.6, "O": 16.2}}, "ground_state": {"method": "r²SCAN+rVV10", "program": "our DFT code", "energy_above_hull_meV_per_atom": 45, "magnetic_order": "none"}, "run_times": {"this_property": ["Our DFT code, r²SCAN+rVV10 single point with Bader charges (28 atoms, 210 k-points): 26 s on 16 vCPUs (Intel Xeon)."]}}